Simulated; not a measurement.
{"formula": "AgHg2BS4", "space_group": "Pmn2_1", "property": "surface energy and band edges", "of": {"face": "(1 1 0)", "termination": "BS, with S at 0.39 Å beneath it as cut"}, "method": {"name": "r²SCAN on a slab, with HSE06 for the band edges that are marked so", "program": "dft", "known_error": "In our tests on ten faces, ionisation energies were on average 0.4 eV off in HSE06 and 0.8 in r²SCAN, and up to 1.1 and 1.7 too low (MgO), and seven faces' affinities 0.3 and 0.4 eV off on average, and up to 0.9 and 1.2; the surface energy is untested."}, "notes": ["The cut breaks 6.1 Hg–S (2.58 to 2.63 Å) and 3.0 B–S (1.94 Å) bonds per nm², for the two new faces together.", "The slab is bare and stoichiometric. A learned potential (PET-OMat) chose its cut and starting positions, from which r²SCAN relaxed it, with its middle held. A reconstruction may have been missed.", "The values leave out spin–orbit coupling.", "The remaining notes are on the crystal's structure and ground state.", "r²SCAN puts Cu's and Ag's filled d levels too high, so such a compound's gap is typically 0.6 to 1.1 eV too narrow, and can close."], "values": {"surface_energy_J_per_m2": 0.19, "ionisation_energy_eV": 5.97, "electron_affinity_eV": 4.98, "ionisation_energy_hse06_eV": 6.38, "electron_affinity_hse06_eV": 4.74, "gap_at_face_eV": 0.99, "tensile_surface_stress_averaged_over_directions_N_per_m": 0.1, "outer_atoms_move_out_from_slab_middle_A": {"S": 0.07, "B": -0.63}}, "structure": {"cell": {"a": 7.796, "b": 6.621, "c": 6.456}, "sites": [["Ag", "2a", 0, 0.148, 0], ["Hg", "4b", 0.2432, 0.2992, 0.4694], ["B", "2a", 0, 0.8108, 0.4944], ["S", "2a", 0, 0.0816, 0.6084], ["S", "2a", 0, 0.8099, 0.1947], ["S", "4b", 0.2088, 0.6784, 0.5848]], "relaxed_in": "r²SCAN", "starting_structure": "a calculated one from the Alexandria database", "slab": {"atoms": 64, "thickness_A": 20.2, "surface_cell": {"a": 6.46, "b": 10.23, "gamma": 90.0}}}, "ground_state": {"method": "r²SCAN", "program": "dft", "energy_above_hull_meV_per_atom": 29, "magnetic_order": "none"}, "notes_on_the_results": {"notes": ["Another cut of this face gives 0.21 J/m²."]}, "run_times": {"this_property": ["The learned potential PET-OMat, first guess at the structure, which DFT may not use (16 atoms): 12 s on 4 vCPUs (Intel Xeon).", "The learned potential PET-OMat, screening and relaxations of candidate slabs, 3 runs (at most 128 atoms): from 1.9 min (1 face) to 8.4 min (13 faces) on 16 vCPUs, summing to 13 min.", "r²SCAN relaxation in a fixed cell (48 atoms, 12 k-points, cell with vacuum, 14 steps): 9.3 min on 4 vCPUs (Intel Xeon Platinum 8259CL).", "r²SCAN relaxation in a fixed cell, 2 runs (cell with vacuum): 33 s (32 atoms, 16 k-points, 5 steps) and 61 s (48 atoms, 12 k-points, 8 steps) on 16 vCPUs (AMD EPYC).", "r²SCAN single point, 5 runs: from 19 s (16 atoms, 5×5×5 k-mesh) to 1.9 min (48 atoms, 15 k-points, cell with vacuum) on 4 vCPUs, summing to 4.6 min.", "r²SCAN single point (32 atoms, 25 k-points, cell with vacuum): 28 s on 16 vCPUs (AMD EPYC).", "r²SCAN relaxation in a fixed cell, 7 runs (cell with vacuum): from 32 s (32 atoms, 12 k-points, 7 steps) to 2.0 min (64 atoms, 12 k-points, 10 steps) on 16 vCPUs (AMD EPYC), summing to 7.2 min.", "r²SCAN single point, 15 runs: from 14 s (32 atoms, 9 k-points, cell with vacuum) to 6.1 min (96 atoms, 45 k-points, cell with vacuum) on 16 vCPUs (AMD EPYC), summing to 16 min.", "r²SCAN single point, 2 runs (32 atoms, 9 k-points, cell with vacuum): 34 to 40 s each on 4 vCPUs (AMD EPYC).", "r²SCAN single point with band energies, 5 runs (cell with vacuum): from 64 s (48 atoms, 20 k-points, bands at 16 k-points) to 88 s (64 atoms, 15 k-points, bands at 14 k-points) on 16 vCPUs (AMD EPYC), summing to 6.1 min.", "r²SCAN single point with band energies, 2 runs (16 atoms, bands at 1 k-point): 19 s (54 k-points) and 23 s (64 k-points) on 4 vCPUs (AMD EPYC).", "HSE06 single point with band energies (16 atoms, 54 k-points, bands at 2 k-points): 46 s on 16 vCPUs (AMD EPYC).", "HSE06 single point, 5 runs (cell with vacuum): from 48 s (32 atoms, 9 k-points) to 2.5 min (48 atoms, 6 k-points) on 16 vCPUs (AMD EPYC), summing to 7.8 min.", "Together these used 15 vCPU-hours.", "These runs were for 6 cuts of its faces together."]}}